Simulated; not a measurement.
{"formula": "CuAlCOCl4", "space_group": "P-1", "property": "surface energy and band edges", "of": {"face": "(0 1 0)", "termination": "half a plane of Cl, with O at 0.25 Å beneath it as cut"}, "method": {"name": "r²SCAN+rVV10 on a slab, with HSE06 for the band edges that are marked so", "program": "dft", "known_error": "In our tests on ten faces, ionisation energies were on average 0.4 eV off in HSE06 and 0.8 in r²SCAN, and up to 1.1 and 1.7 too low (MgO), and seven faces' affinities 0.3 and 0.4 eV off on average, and up to 0.9 and 1.2; the surface energy is untested."}, "notes": ["Layers, chains or molecules can stay where the learned potential left them, with forces under the limit, so the outer atoms' moves are unsure.", "The cut leaves half of one plane on each side, and a face that ends in a whole plane can have very different values.", "The cut breaks no bond between nearest neighbours.", "The slab is bare and stoichiometric. A learned potential (PET-OMat) chose its cut and starting positions, from which r²SCAN+rVV10 relaxed it, with its middle held. A reconstruction may have been missed.", "The remaining notes are on the crystal's structure and ground state.", "r²SCAN binds monovalent Cu in halides too weakly against divalent Cu and the metal, by 0.3 to 0.5 eV for each Cu atom in our tests against measurement. So it makes the real CuCl, CuBr and CuI unstable, and halides with less Cu too stable.", "r²SCAN+rVV10 puts Cu's and Ag's filled d levels too high, so such a compound's gap is typically 1 to 2 eV too narrow, and can close."], "caution": "The crystal's structure or ground state is in some doubt; see the notes after the results.", "values": {"surface_energy_J_per_m2": 0.1, "ionisation_energy_eV": 7.12, "electron_affinity_eV": 3.09, "ionisation_energy_hse06_eV": 8.1, "electron_affinity_hse06_eV": 2.59, "gap_at_face_eV": 4.02, "tensile_surface_stress_averaged_over_directions_N_per_m": 0.0, "outer_atoms_move_out_from_slab_middle_A": {"Cl": -0.08}}, "structure": {"cell": {"a": 6.889, "b": 6.664, "c": 8.443, "alpha": 69.93, "beta": 84.7, "gamma": 86.1}, "sites": [["Cu", "2i", 0.2421, 0.0266, 0.2256], ["Al", "2i", 0.2497, 0.214, 0.7612], ["C", "2i", 0.2639, 0.294, 0.2265], ["O", "2i", 0.2859, 0.4562, 0.2359], ["Cl", "2i", 0.0195, 0.1814, 0.6139], ["Cl", "2i", 0.211, 0.4964, 0.8212], ["Cl", "2i", 0.2569, 0.9266, 0.9846], ["Cl", "2i", 0.4824, 0.7912, 0.3926]], "relaxed_in": "r²SCAN+rVV10", "starting_structure": "a calculated one from the Materials Cloud three-dimensional crystals database, as copied in the data set Massive Atomic Diversity", "slab": {"atoms": 48, "thickness_A": 18.8, "surface_cell": {"a": 6.89, "b": 8.44, "gamma": 95.3}}}, "ground_state": {"method": "r²SCAN+rVV10", "program": "dft", "energy_above_hull_meV_per_atom": 134, "magnetic_order": "none"}, "notes_on_the_results": {"notes": ["The remaining notes are on the crystal's structure and ground state.", "The crystal's relaxation moved far from the starting structure."]}, "run_times": {"this_property": ["The learned potential PET-OMat, first guess at the structure, which DFT may not use (16 atoms): 12 s on 4 vCPUs (Intel Xeon).", "The learned potential PET-OMat, screening and relaxations of candidate slabs, 3 runs (at most 128 atoms): from 91 s (1 face) to 10 min (15 faces) on 16 vCPUs (Intel Xeon), summing to 13 min.", "r²SCAN+rVV10 relaxation in a fixed cell, 8 runs (cell with vacuum): from 13 s (32 atoms, 9 k-points, 5 steps) to 50 s (48 atoms, 9 k-points, 7 steps) on 16 vCPUs, summing to 4.0 min.", "r²SCAN+rVV10 single point, 14 runs: from 4 s (16 atoms, 45 k-points) to 41 s (48 atoms, 12 k-points, cell with vacuum) on 16 vCPUs, summing to 3.4 min.", "r²SCAN+rVV10 single point (32 atoms, 4 k-points, cell with vacuum): 26 s on 4 vCPUs (Intel Xeon).", "r²SCAN+rVV10 single point with band energies, 4 runs (48 atoms, bands at 20 k-points, cell with vacuum): from 24 s (9 k-points) to 68 s (12 k-points) on 16 vCPUs, summing to 2.9 min.", "r²SCAN+rVV10 single point with band energies, 2 runs (16 atoms, bands at 1 k-point): 12 s (18 k-points) and 15 s (24 k-points) on 4 vCPUs (Intel Xeon).", "HSE06 single point with band energies (16 atoms, 18 k-points, bands at 4 k-points): 12 s on 16 vCPUs (AMD EPYC).", "HSE06 single point, 4 runs (32 atoms, 4 k-points, cell with vacuum): 27 to 49 s each on 16 vCPUs, summing to 2.3 min.", "Together these used 7.0 vCPU-hours.", "These runs were for 4 cuts of its faces together."]}}